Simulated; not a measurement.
{"material": "ScAs on InAlAs₂(001)", "family": "semiconductors under one contact", "design": {"semiconductor": "InAlAs2", "face": "(001)", "contact": "ScAs"}, "name": "ScAs on InAlAs₂(001)", "semiconductor": "InAlAs2", "semiconductor_face": "(001)", "contact": "ScAs", "contact_structure": "rock salt", "contact_space_group": "Fm-3m", "spin": "none, so any magnetic order is left out", "terminating_element": null, "segregated_element": null, "method": "Periodic cells of alternating semiconductor and contact, each with two interfaces and its own orientation of the contact, which takes the strain. The learned potential PET-MAD chose each cell's endings and arrangement. Our DFT code then relaxed all but the semiconductor's middle in r²SCAN (PAW, 480 eV). A barrier joins r²SCAN's Fermi level to the bulk's HSE06 band edges through the electrostatic potential in that middle, with spin–orbit coupling in the valence edge. It and the interface energy are means of the cell's two interfaces. The interface energy is against the bulk semiconductor and the strained contact, whose strain energy is the learned potential's, at the chemical potentials given, which are in the middle of any range that is left free, and against the pure element for any added atoms. That with no reservoir has each cell at the potentials that favour it least, of those that the two crystals allow with the difference between the two mixed elements held as given. A relaxation has settled once its forces are under 0.12 eV/Å and the next step promises under 0.03 eV, or once they are under 0.35 eV/Å and two steps have gained under 0.03 eV.", "check_against_measurements": {"summary": "The calculated electron barriers were compared with 84 published values, for cleanly laid metals and a few silicides on 16 semiconductors, and their difference between two semiconductors under one contact was 0.42 eV off (root mean square), or 0.38 eV without two partly finished cases. Diamond, SiC, GaN and ZnO were then set aside, as their barriers had been 0.6 to 1.2 eV off in separate checks of changing the contact, and on the other eleven it was 0.30 eV off, against 0.58 eV for predicting none, with barriers that were 0.16 eV too low on average, and nearly 0.4 eV on ZnS, ZnTe and CdTe. The difference between two contacts on one III–V crystal was worse than predicting none, and so was that between two nitrides or other such compounds on Si or Ge. On Ge, counting a later comparison, six of the seven contacts that were calculated under 0.35 eV measure 0.49 to 0.60. The ordered alloys, InAs, GaSb, AlSb, AlP, BP, BAs, BeTe, CdSe, the polar faces of CdS, compound contacts on any of these but Si and Ge, hole barriers, interface energies and the effect of changing the face are unchecked.", "properties": {"electron barrier": {"bar": "missed, with an error in a change of 0.42 eV, against a bar of 0.40 and 1.50 for predicting no change, once two partly finished cases are counted", "least_change_taken_as_resolved": "0.45 eV"}}, "failed": {"a barrier's change between two contacts on one III–V crystal": "an error in a change of 0.22 eV, against a bar of 0.40 and 0.17 for predicting no change", "a barrier's change between two nitrides or other such compounds on Si or Ge": "an error in a change of 0.36 eV, against a bar of 0.40 and 0.26 for predicting no change"}}, "notes": ["arsenic's chemical potential is against its layers as r²SCAN relaxed them, which lie much further apart than in grey arsenic", "every interface is clean and at 0 K; the search lets the outer 3 to 4 Å of each crystal mix, which for a reactive metal can take up most or all of the contact, as that may be only 11 Å thick", "the search is short and can miss the lowest arrangement, and the barriers have no image lowering or band bending", "the k-mesh is shifted to leave out the zone's centre, so states at a band's very edge aren't sampled; a negative barrier means that the Fermi level lies in the band, and its size is rough", "VASP supplied the band edges' small steps from the k-mesh to the true extrema, and the spin–orbit shift", "the two mixed elements' chemical potentials differ as the energies of formation of InAs and AlAs do, or as nearly as the contact allows", "InAlAs₂ is an ordered crystal, which stands for the alloy with equal parts"], "caution": "Some of these results are doubtful; see the notes after them.", "electron_barrier_eV": 0.77, "hole_barrier_eV": 0.59, "hse06_band_gap_eV": 1.36, "interface_energy_J_per_m2": 1.22, "interface_energy_with_no_reservoir_J_per_m2": 1.26, "values_are": "means over the cells", "cells_without_a_result": 0, "barrier_standard_error_eV": 0.23, "barrier_standard_error_is": "from the difference between a cell's two interfaces", "chemical_potentials_against_the_elements_eV": {"In": -0.37, "Al": -0.85, "As": -0.37, "Sc": -2.85}, "cells": [{"contact_face": "(110)", "contact_strains_percent": [1.8, -4.0], "area_angstrom2": 103.6, "formula": "Al24As88In31Sc33", "electron_barrier_eV": 0.72, "hole_barrier_eV": 0.64, "interface_energy_J_per_m2": 1.37, "rough_electron_barriers_at_the_semiconductors_upper_and_lower_faces_from_the_field_in_its_middle_eV": [1.0, 0.45], "k_mesh": [4, 2, 1], "largest_force_eV_per_angstrom": 0.049, "relaxation_settled": true, "thickest_mixed_layer_angstrom": 0.0, "contact_atoms": 68, "contact_atoms_over_3.6_angstrom_from_the_semiconductors": 47, "structure_from_the_learned_potential": {"lattice_angstrom": [[4.156, 8.311, 0.0], [-8.311, 8.311, 0.0], [1.935, 2.179, 40.613]], "species": ["Sc", "As", "Sc", "As", "As", "As", "Sc", "Sc", "As", "Sc", "As", "As", "Sc", "Sc", "Sc", "As", "Sc", "Sc", "As", "As", "In", "As", "As", "As", "As", "As", "In", "In", "In", "In", "In", "In", "As", "As", "As", "As", "As", "As", "Al", "Al", "Al", "Al", "Al", "Al", "As", "As", "As", "As", "As", "As", "In", "In", "In", "In", "In", "In", "As", "As", "As", "As", "As", "As", "Al", "Al", "Al", "Al", "Al", "Al", "As", "As", "As", "As", "As", "As", "In", "In", "In", "In", "In", "In", "As", "As", "As", "As", "As", "As", "Al", "Al", "Al", "Al", "Al", "Al", "As", "As", "As", "As", "As", "As", "In", "In", "In", "In", "In", "In", "As", "As", "As", "As", "As", "As", "Al", "Al", "Al", "Al", "Al", "Al", "As", "As", "As", "As", "As", "As", "In", "In", "In", "In", "In", "As", "As", "As", "Sc", "In", "Sc", "As", "As", "Sc", "As", "Sc", "Sc", "As", "As", "As", "Sc", "Sc", "As", "Sc", "Sc", "Sc", "Sc", "Sc", "Sc", "As", "As", "As", "As", "As", "Sc", "Sc", "Sc", "Sc", "Sc", "As", "As", "As", "As", "As", "Sc", "Sc", "Sc", "Sc", "Sc", "As", "As", "As", "As", "As"], "cartesian_positions_angstrom": [[2.212, 5.377, -15.771], [0.953, 7.842, -15.742], [-0.303, 10.328, -15.729], [0.173, 1.221, -15.725], [-1.582, 12.808, -15.696], [-4.873, 11.161, -15.69], [-6.941, 7.003, -15.722], [-1.123, 3.649, -15.7], [-2.379, 6.156, -15.592], [-3.659, 8.648, -15.595], [-4.51, 14.567, -13.87], [1.302, 11.101, -13.853], [2.696, 8.63, -13.893], [-0.642, 7.085, -13.801], [-6.47, 10.296, -13.782], [-1.978, 9.577, -13.753], [-4.134, 5.206, -13.748], [-3.386, 12.198, -13.73], [-5.258, 7.764, -13.583], [0.629, 4.535, -13.478], [-1.548, 4.035, -12.012], [-7.039, 8.357, -11.963], [-5.751, 12.383, -11.957], [-1.65, 12.674, -11.785], [1.265, 8.193, -11.68], [-1.258, 8.579, -11.612], [-2.238, 6.229, -10.404], [-6.232, 10.326, -10.276], [-2.262, 14.639, -10.261], [2.155, 10.324, -10.155], [1.943, 6.101, -10.201], [-1.845, 10.728, -10.081], [-4.095, 10.412, -8.719], [-4.238, 6.351, -8.698], [-0.172, 6.159, -8.645], [-4.268, 14.547, -8.607], [0.084, 1.997, -8.556], [0.147, 10.44, -8.458], [0.007, 12.57, -7.245], [-4.106, 8.365, -7.288], [-4.182, 12.455, -7.28], [0.018, -0.036, -7.202], [-0.038, 4.122, -7.25], [0.008, 8.263, -7.261], [-2.096, 12.48, -5.931], [-6.184, 8.305, -5.916], [-6.253, 12.462, -5.923], [2.078, 8.297, -5.901], [-2.091, 4.17, -5.888], [-2.06, 8.313, -5.913], [-2.078, 10.389, -4.298], [-6.233, 6.233, -4.298], [-6.233, 10.389, -4.298], [2.078, 6.233, -4.298], [2.078, 10.389, -4.298], [-2.078, 6.233, -4.298], [0.0, 10.389, -2.695], [-4.156, 6.233, -2.695], [-4.156, 10.389, -2.695], [-4.156, 14.545, -2.695], [0.0, 2.078, -2.695], [0.0, 6.233, -2.695], [0.0, 12.467, -1.348], [-4.156, 8.311, -1.348], [-4.156, 12.467, -1.348], [0.0, 0.0, -1.348], [0.0, 4.156, -1.348], [0.0, 8.311, -1.348], [-2.078, 12.467, 0.0], [-6.233, 8.311, 0.0], [-6.233, 12.467, 0.0], [2.078, 8.311, 0.0], [-2.078, 4.156, 0.0], [-2.078, 8.311, 0.0], [-2.078, 10.389, 1.603], [-6.233, 6.233, 1.603], [-6.233, 10.389, 1.603], [2.078, 6.233, 1.603], [2.078, 10.389, 1.603], [-2.078, 6.233, 1.603], [0.0, 10.389, 3.206], [-4.156, 6.233, 3.206], [-4.156, 10.389, 3.206], [-4.156, 14.545, 3.206], [0.0, 2.078, 3.206], [0.0, 6.233, 3.206], [0.0, 12.467, 4.554], [-4.156, 8.311, 4.554], [-4.156, 12.467, 4.554], [0.0, 0.0, 4.554], [0.0, 4.156, 4.554], [0.0, 8.311, 4.554], [-2.081, 12.526, 5.906], [-6.232, 8.298, 5.904], [-6.235, 12.444, 5.92], [2.073, 8.297, 5.893], [-2.072, 4.142, 5.909], [-2.078, 8.275, 5.878], [-2.098, 10.392, 7.401], [2.05, 6.226, 7.508], [2.045, 10.365, 7.509], [-2.013, 6.216, 7.523], [-6.226, 10.351, 7.53], [-6.234, 6.273, 7.586], [-0.092, 10.321, 9.035], [-0.018, 2.01, 9.093], [-4.082, 6.269, 9.116], [-4.094, 10.43, 9.087], [-4.222, 14.595, 9.166], [0.038, 6.227, 9.2], [0.034, 12.415, 10.326], [-0.041, 4.065, 10.455], [-4.203, 12.495, 10.452], [-3.952, 8.378, 10.457], [-0.009, 8.344, 10.56], [4.013, 8.334, 10.582], [-6.138, 8.284, 11.548], [-2.126, 3.551, 11.607], [-2.081, 12.636, 11.727], [-6.238, 12.211, 11.871], [-1.983, 8.158, 12.056], [1.93, 8.657, 12.09], [1.443, 6.173, 12.958], [-1.688, 10.534, 13.148], [-5.501, 6.404, 13.285], [-3.009, 5.022, 13.5], [-6.171, 9.935, 13.542], [-0.729, 5.472, 14.845], [-3.636, 10.114, 14.946], [0.111, 11.303, 14.977], [1.484, 9.033, 15.024], [0.142, 2.948, 15.068], [-2.346, 7.648, 15.058], [2.616, 6.609, 15.256], [-6.48, 7.826, 15.261], [-4.622, 12.55, 15.374], [-0.453, 8.406, 16.887], [-2.555, 4.226, 16.941], [-1.718, 10.899, 16.985], [-1.234, 1.685, 17.013], [-3.753, 6.658, 17.026], [-2.878, 13.33, 17.072], [-5.014, 9.118, 17.089], [0.78, 5.913, 17.104], [-6.303, 11.662, 17.105], [-4.123, 15.792, 17.143], [1.179, 9.204, 18.985], [-5.388, 5.852, 19.006], [0.374, 2.534, 19.036], [-2.09, 7.539, 18.961], [-4.585, 12.522, 19.048], [-6.653, 8.357, 19.066], [-0.896, 5.007, 18.973], [-3.332, 10.021, 18.999], [2.446, 6.719, 19.048], [-0.016, 11.683, 18.952], [-2.535, 4.197, 20.978], [-4.977, 9.189, 20.99], [0.784, 5.862, 20.965], [-1.677, 10.847, 20.967], [-4.187, 15.838, 20.992], [-6.254, 11.682, 20.981], [-0.45, 8.358, 20.969], [-2.916, 13.346, 20.977], [-1.307, 1.706, 20.971], [-3.735, 6.692, 20.978], [-2.1, 7.531, 22.959], [-4.573, 12.518, 22.916], [1.19, 9.182, 22.944], [-5.416, 5.848, 22.926], [0.394, 2.548, 22.901], [2.443, 6.696, 22.944], [-0.062, 11.661, 22.968], [-6.664, 8.363, 22.906], [-0.85, 5.036, 22.93], [-3.311, 10.019, 22.958]]}, "structure_relaxed_in_r2scan": {"lattice_angstrom": [[4.156, 8.311, 0.0], [-8.311, 8.311, 0.0], [1.929, 2.192, 40.599]], "species": ["Sc", "As", "Sc", "As", "As", "As", "Sc", "Sc", "As", "Sc", "As", "As", "Sc", "Sc", "Sc", "As", "Sc", "Sc", "As", "As", "In", "As", "As", "As", "As", "As", "In", "In", "In", "In", "In", "In", "As", "As", "As", "As", "As", "As", "Al", "Al", "Al", "Al", "Al", "Al", "As", "As", "As", "As", "As", "As", "In", "In", "In", "In", "In", "In", "As", "As", "As", "As", "As", "As", "Al", "Al", "Al", "Al", "Al", "Al", "As", "As", "As", "As", "As", "As", "In", "In", "In", "In", "In", "In", "As", "As", "As", "As", "As", "As", "Al", "Al", "Al", "Al", "Al", "Al", "As", "As", "As", "As", "As", "As", "In", "In", "In", "In", "In", "In", "As", "As", "As", "As", "As", "As", "Al", "Al", "Al", "Al", "Al", "Al", "As", "As", "As", "As", "As", "As", "In", "In", "In", "In", "In", "As", "As", "As", "Sc", "In", "Sc", "As", "As", "Sc", "As", "Sc", "Sc", "As", "As", "As", "Sc", "Sc", "As", "Sc", "Sc", "Sc", "Sc", "Sc", "Sc", "As", "As", "As", "As", "As", "Sc", "Sc", "Sc", "Sc", "Sc", "As", "As", "As", "As", "As", "Sc", "Sc", "Sc", "Sc", "Sc", "As", "As", "As", "As", "As"], "cartesian_positions_angstrom": [[2.21, 5.383, -15.767], [0.946, 7.84, -15.726], [-0.312, 10.326, -15.741], [0.168, 1.226, -15.724], [-1.578, 12.803, -15.697], [-4.868, 11.143, -15.69], [-6.942, 6.993, -15.718], [-1.145, 3.63, -15.72], [-2.376, 6.15, -15.598], [-3.653, 8.644, -15.622], [-4.5, 14.559, -13.858], [1.295, 11.091, -13.835], [2.692, 8.623, -13.888], [-0.669, 7.077, -13.808], [-6.478, 10.295, -13.804], [-1.983, 9.561, -13.702], [-4.119, 5.179, -13.761], [-3.37, 12.19, -13.75], [-5.273, 7.772, -13.551], [0.658, 4.536, -13.463], [-1.528, 4.027, -12.0], [-7.06, 8.347, -11.954], [-5.738, 12.403, -11.938], [-1.64, 12.668, -11.77], [1.241, 8.218, -11.648], [-1.237, 8.593, -11.587], [-2.234, 6.227, -10.414], [-6.244, 10.326, -10.301], [-2.261, 14.642, -10.254], [2.151, 10.33, -10.141], [1.932, 6.112, -10.194], [-1.852, 10.739, -10.065], [-4.104, 10.406, -8.722], [-4.239, 6.348, -8.697], [-0.175, 6.155, -8.634], [-4.275, 14.551, -8.606], [0.083, 2.0, -8.551], [0.139, 10.44, -8.446], [0.004, 12.572, -7.242], [-4.114, 8.36, -7.289], [-4.187, 12.452, -7.29], [0.02, -0.034, -7.203], [-0.039, 4.116, -7.248], [0.005, 8.263, -7.253], [-2.103, 12.48, -5.929], [-6.187, 8.305, -5.909], [-6.251, 12.462, -5.918], [2.08, 8.3, -5.897], [-2.092, 4.169, -5.883], [-2.068, 8.315, -5.908], [-2.078, 10.389, -4.298], [-6.233, 6.233, -4.298], [-6.233, 10.389, -4.298], [2.078, 6.233, -4.298], [2.078, 10.389, -4.298], [-2.078, 6.233, -4.298], [0.0, 10.389, -2.695], [-4.156, 6.233, -2.695], [-4.156, 10.389, -2.695], [-4.156, 14.545, -2.695], [0.0, 2.078, -2.695], [0.0, 6.233, -2.695], [0.0, 12.467, -1.348], [-4.156, 8.311, -1.348], [-4.156, 12.467, -1.348], [0.0, 0.0, -1.348], [0.0, 4.156, -1.348], [0.0, 8.311, -1.348], [-2.078, 12.467, 0.0], [-6.233, 8.311, 0.0], [-6.233, 12.467, 0.0], [2.078, 8.311, 0.0], [-2.078, 4.156, 0.0], [-2.078, 8.311, 0.0], [-2.078, 10.389, 1.603], [-6.233, 6.233, 1.603], [-6.233, 10.389, 1.603], [2.078, 6.233, 1.603], [2.078, 10.389, 1.603], [-2.078, 6.233, 1.603], [0.0, 10.389, 3.206], [-4.156, 6.233, 3.206], [-4.156, 10.389, 3.206], [-4.156, 14.545, 3.206], [0.0, 2.078, 3.206], [0.0, 6.233, 3.206], [0.0, 12.467, 4.554], [-4.156, 8.311, 4.554], [-4.156, 12.467, 4.554], [0.0, 0.0, 4.554], [0.0, 4.156, 4.554], [0.0, 8.311, 4.554], [-2.079, 12.527, 5.903], [-6.231, 8.3, 5.899], [-6.234, 12.445, 5.917], [2.075, 8.299, 5.89], [-2.072, 4.143, 5.907], [-2.078, 8.276, 5.876], [-2.1, 10.392, 7.404], [2.058, 6.227, 7.51], [2.046, 10.365, 7.512], [-2.014, 6.218, 7.525], [-6.226, 10.351, 7.531], [-6.223, 6.276, 7.582], [-0.09, 10.321, 9.028], [-0.017, 2.015, 9.091], [-4.082, 6.274, 9.112], [-4.101, 10.427, 9.082], [-4.206, 14.593, 9.149], [0.042, 6.233, 9.187], [0.043, 12.416, 10.324], [-0.04, 4.075, 10.454], [-4.187, 12.496, 10.443], [-3.964, 8.38, 10.465], [-0.006, 8.344, 10.555], [4.013, 8.328, 10.571], [-6.15, 8.274, 11.557], [-2.118, 3.543, 11.602], [-2.077, 12.636, 11.722], [-6.216, 12.222, 11.859], [-1.984, 8.139, 12.046], [1.935, 8.664, 12.078], [1.407, 6.179, 12.947], [-1.684, 10.523, 13.137], [-5.497, 6.392, 13.291], [-3.01, 5.046, 13.484], [-6.147, 9.958, 13.525], [-0.72, 5.474, 14.819], [-3.623, 10.111, 14.952], [0.126, 11.313, 14.967], [1.466, 9.017, 15.044], [0.115, 2.921, 15.014], [-2.34, 7.649, 15.057], [2.647, 6.619, 15.231], [-6.488, 7.838, 15.255], [-4.605, 12.555, 15.351], [-0.462, 8.402, 16.905], [-2.559, 4.221, 16.967], [-1.722, 10.89, 16.982], [-1.243, 1.679, 17.016], [-3.771, 6.659, 17.01], [-2.881, 13.314, 17.084], [-5.03, 9.129, 17.1], [0.8, 5.923, 17.094], [-6.307, 11.671, 17.077], [-4.13, 15.794, 17.165], [1.184, 9.189, 18.996], [-5.396, 5.851, 19.002], [0.372, 2.542, 19.012], [-2.114, 7.544, 18.954], [-4.587, 12.523, 19.037], [-6.657, 8.361, 19.073], [-0.89, 5.016, 18.973], [-3.332, 10.015, 19.003], [2.444, 6.708, 19.06], [-0.022, 11.68, 18.959], [-2.538, 4.197, 20.965], [-4.986, 9.201, 20.981], [0.773, 5.862, 20.959], [-1.683, 10.848, 20.954], [-4.188, 15.842, 20.988], [-6.254, 11.675, 20.977], [-0.455, 8.352, 20.963], [-2.926, 13.354, 20.973], [-1.309, 1.713, 20.973], [-3.742, 6.692, 20.976], [-2.114, 7.531, 22.94], [-4.583, 12.52, 22.903], [1.199, 9.172, 22.93], [-5.423, 5.86, 22.908], [0.388, 2.548, 22.886], [2.441, 6.698, 22.945], [-0.07, 11.666, 22.966], [-6.666, 8.365, 22.915], [-0.859, 5.027, 22.924], [-3.319, 10.02, 22.954]]}}, {"contact_face": "(100)", "contact_strains_percent": [-4.0, -4.0], "area_angstrom2": 69.1, "formula": "Al16As57In18Sc25", "electron_barrier_eV": 0.82, "hole_barrier_eV": 0.54, "interface_energy_J_per_m2": 1.07, "rough_electron_barriers_at_the_semiconductors_upper_and_lower_faces_from_the_field_in_its_middle_eV": [0.46, 1.18], "k_mesh": [4, 4, 1], "largest_force_eV_per_angstrom": 0.035, "relaxation_settled": true, "thickest_mixed_layer_angstrom": 0.0, "contact_atoms": 50, "contact_atoms_over_3.6_angstrom_from_the_semiconductors": 33, "structure_from_the_learned_potential": {"lattice_angstrom": [[8.311, 0.0, 0.0], [0.0, 8.311, 0.0], [-2.082, -2.117, 39.088]], "species": ["Sc", "As", "As", "As", "As", "Sc", "Sc", "As", "Sc", "Sc", "As", "Sc", "Sc", "As", "As", "Sc", "Sc", "Sc", "As", "As", "As", "As", "As", "As", "In", "In", "Al", "Al", "Al", "Al", "As", "As", "As", "As", "In", "In", "In", "In", "As", "As", "As", "As", "Al", "Al", "Al", "Al", "As", "As", "As", "As", "In", "In", "In", "In", "As", "As", "As", "As", "Al", "Al", "Al", "Al", "As", "As", "As", "As", "In", "In", "In", "In", "As", "As", "As", "As", "Al", "Al", "Al", "Al", "As", "As", "As", "As", "In", "In", "In", "In", "As", "As", "As", "As", "As", "Sc", "Sc", "Sc", "Sc", "Sc", "Sc", "Sc", "Sc", "Sc", "Sc", "As", "As", "As", "As", "As", "Sc", "As", "Sc", "As", "Sc", "As", "Sc", "As", "Sc", "As"], "cartesian_positions_angstrom": [[6.224, 6.242, -14.795], [7.073, 0.434, -14.81], [5.374, 3.739, -14.807], [3.726, 7.06, -14.738], [0.41, 5.424, -14.732], [4.54, 1.252, -14.758], [7.907, 2.922, -14.756], [2.068, 2.087, -14.664], [1.277, 7.927, -14.715], [2.86, 4.557, -14.716], [6.225, 6.239, -12.041], [5.368, 3.761, -12.184], [7.078, 0.405, -12.188], [1.291, 7.956, -11.764], [2.845, 4.524, -11.764], [0.357, 5.451, -11.987], [3.779, 7.029, -11.998], [2.068, 2.084, -10.908], [4.567, 1.226, -11.854], [7.876, 2.941, -11.846], [0.321, 1.891, -8.604], [3.84, 2.278, -8.608], [4.503, 6.446, -8.718], [7.963, 6.03, -8.719], [2.077, 6.24, -9.453], [6.234, 2.073, -9.567], [-0.006, -0.18, -7.268], [0.032, 4.06, -7.256], [4.13, 8.42, -7.257], [4.165, 4.344, -7.268], [6.228, 0.015, -5.915], [6.242, 4.141, -5.915], [2.065, -0.023, -5.894], [2.095, 4.179, -5.893], [6.233, 6.233, -4.298], [6.233, 2.078, -4.298], [2.078, 6.233, -4.298], [2.078, 2.078, -4.298], [0.0, 6.233, -2.695], [0.0, 2.078, -2.695], [4.156, 6.233, -2.695], [4.156, 2.078, -2.695], [0.0, 0.0, -1.348], [0.0, 4.156, -1.348], [4.156, 8.311, -1.348], [4.156, 4.156, -1.348], [6.233, 0.0, 0.0], [6.233, 4.156, 0.0], [2.078, 0.0, 0.0], [2.078, 4.156, 0.0], [6.233, 6.233, 1.603], [6.233, 2.078, 1.603], [2.078, 6.233, 1.603], [2.078, 2.078, 1.603], [0.0, 6.233, 3.206], [0.0, 2.078, 3.206], [4.156, 6.233, 3.206], [4.156, 2.078, 3.206], [0.0, 0.0, 4.554], [0.0, 4.156, 4.554], [4.156, 8.311, 4.554], [4.156, 4.156, 4.554], [6.238, 0.013, 5.917], [6.237, 4.151, 5.895], [2.072, -0.026, 5.917], [2.074, 4.149, 5.896], [2.089, 2.072, 7.487], [6.215, 6.226, 7.488], [6.26, 2.098, 7.523], [2.045, 6.201, 7.524], [4.16, 2.096, 9.099], [4.146, 6.196, 9.099], [0.043, 2.099, 9.14], [8.262, 6.188, 9.142], [4.156, 8.301, 10.374], [8.308, 8.299, 10.419], [4.152, 4.145, 10.487], [8.306, 4.143, 10.556], [2.066, 0.006, 11.742], [6.243, 8.27, 11.747], [6.212, 3.955, 11.926], [2.087, 4.32, 11.924], [2.39, 2.118, 13.241], [5.906, 6.156, 13.243], [3.012, 6.446, 13.344], [5.284, 1.828, 13.346], [7.447, 5.82, 15.596], [0.837, 2.435, 15.593], [5.845, 0.809, 15.852], [2.441, 7.445, 15.852], [4.143, 4.128, 15.985], [8.298, 8.283, 16.067], [1.633, 4.921, 16.076], [6.652, 3.335, 16.08], [3.358, 1.652, 16.103], [4.927, 6.604, 16.104], [4.142, 4.128, 18.751], [2.473, 7.434, 18.786], [5.811, 0.823, 18.786], [0.831, 2.451, 18.816], [7.453, 5.806, 18.813], [8.297, 8.284, 18.731], [1.621, 4.947, 18.733], [6.663, 3.31, 18.736], [3.308, 1.619, 18.768], [4.975, 6.637, 18.768], [6.636, 3.301, 21.561], [2.477, 7.444, 21.539], [3.311, 1.631, 21.539], [7.469, 5.791, 21.549], [8.298, 8.282, 21.585], [4.143, 4.126, 21.518], [4.974, 6.623, 21.539], [0.816, 2.462, 21.55], [1.649, 4.953, 21.558], [5.808, 0.81, 21.541]]}, "structure_relaxed_in_r2scan": {"lattice_angstrom": [[8.311, 0.0, 0.0], [0.0, 8.311, 0.0], [-2.081, -2.112, 39.077]], "species": ["Sc", "As", "As", "As", "As", "Sc", "Sc", "As", "Sc", "Sc", "As", "Sc", "Sc", "As", "As", "Sc", "Sc", "Sc", "As", "As", "As", "As", "As", "As", "In", "In", "Al", "Al", "Al", "Al", "As", "As", "As", "As", "In", "In", "In", "In", "As", "As", "As", "As", "Al", "Al", "Al", "Al", "As", "As", "As", "As", "In", "In", "In", "In", "As", "As", "As", "As", "Al", "Al", "Al", "Al", "As", "As", "As", "As", "In", "In", "In", "In", "As", "As", "As", "As", "Al", "Al", "Al", "Al", "As", "As", "As", "As", "In", "In", "In", "In", "As", "As", "As", "As", "As", "Sc", "Sc", "Sc", "Sc", "Sc", "Sc", "Sc", "Sc", "Sc", "Sc", "As", "As", "As", "As", "As", "Sc", "As", "Sc", "As", "Sc", "As", "Sc", "As", "Sc", "As"], "cartesian_positions_angstrom": [[6.226, 6.24, -14.791], [7.07, 0.43, -14.818], [5.382, 3.739, -14.817], [3.726, 7.062, -14.759], [0.414, 5.418, -14.757], [4.544, 1.25, -14.776], [7.907, 2.919, -14.775], [2.07, 2.084, -14.706], [1.269, 7.919, -14.74], [2.871, 4.561, -14.74], [6.226, 6.239, -12.038], [5.376, 3.76, -12.194], [7.076, 0.406, -12.196], [1.29, 7.952, -11.775], [2.851, 4.526, -11.776], [0.356, 5.443, -12.031], [3.784, 7.036, -12.036], [2.072, 2.082, -10.935], [4.574, 1.234, -11.864], [7.879, 2.932, -11.862], [0.329, 1.928, -8.585], [3.824, 2.233, -8.587], [4.506, 6.392, -8.707], [7.958, 6.079, -8.708], [2.077, 6.236, -9.492], [6.232, 2.083, -9.551], [0.02, -0.161, -7.266], [0.01, 4.098, -7.254], [4.144, 8.374, -7.256], [4.133, 4.32, -7.265], [6.244, 0.015, -5.906], [6.221, 4.142, -5.905], [2.082, -0.019, -5.878], [2.073, 4.176, -5.878], [6.233, 6.233, -4.298], [6.233, 2.078, -4.298], [2.078, 6.233, -4.298], [2.078, 2.078, -4.298], [0.0, 6.233, -2.695], [0.0, 2.078, -2.695], [4.156, 6.233, -2.695], [4.156, 2.078, -2.695], [0.0, 0.0, -1.348], [0.0, 4.156, -1.348], [4.156, 8.311, -1.348], [4.156, 4.156, -1.348], [6.233, 0.0, 0.0], [6.233, 4.156, 0.0], [2.078, 0.0, 0.0], [2.078, 4.156, 0.0], [6.233, 6.233, 1.603], [6.233, 2.078, 1.603], [2.078, 6.233, 1.603], [2.078, 2.078, 1.603], [0.0, 6.233, 3.206], [0.0, 2.078, 3.206], [4.156, 6.233, 3.206], [4.156, 2.078, 3.206], [0.0, 0.0, 4.554], [0.0, 4.156, 4.554], [4.156, 8.311, 4.554], [4.156, 4.156, 4.554], [6.238, 0.016, 5.925], [6.236, 4.149, 5.903], [2.073, -0.026, 5.925], [2.074, 4.152, 5.903], [2.092, 2.074, 7.488], [6.216, 6.226, 7.488], [6.266, 2.099, 7.533], [2.042, 6.201, 7.533], [4.159, 2.094, 9.1], [4.148, 6.196, 9.101], [0.052, 2.101, 9.141], [8.255, 6.19, 9.141], [4.155, 8.3, 10.389], [8.309, 8.3, 10.427], [4.153, 4.144, 10.497], [8.307, 4.144, 10.564], [2.065, -0.015, 11.759], [6.243, 8.298, 11.761], [6.215, 3.952, 11.929], [2.089, 4.33, 11.928], [2.378, 2.115, 13.252], [5.924, 6.166, 13.253], [3.038, 6.434, 13.378], [5.263, 1.846, 13.379], [7.453, 5.821, 15.602], [0.838, 2.44, 15.597], [5.839, 0.813, 15.874], [2.452, 7.448, 15.873], [4.146, 4.131, 15.936], [8.301, 8.286, 16.088], [1.636, 4.928, 16.094], [6.656, 3.333, 16.098], [3.354, 1.654, 16.119], [4.938, 6.607, 16.119], [4.145, 4.13, 18.771], [2.479, 7.443, 18.795], [5.811, 0.816, 18.795], [0.83, 2.46, 18.812], [7.46, 5.798, 18.811], [8.301, 8.285, 18.742], [1.634, 4.953, 18.738], [6.656, 3.306, 18.741], [3.312, 1.625, 18.766], [4.978, 6.634, 18.766], [6.638, 3.3, 21.554], [2.482, 7.449, 21.53], [3.311, 1.636, 21.526], [7.473, 5.79, 21.533], [8.3, 8.284, 21.581], [4.145, 4.128, 21.514], [4.979, 6.621, 21.526], [0.817, 2.466, 21.533], [1.652, 4.956, 21.553], [5.808, 0.808, 21.53]]}}], "notes_on_the_results": {"notes": ["the search could add or remove atoms at the chemical potentials given, as if from a reservoir, and the interface energy includes what that gained; had the two crystals been their only source, with pure elements left over or the alloy's proportions shifted, the same cells would give 1.26 J/m², or less if those elements reacted in turn", "along (001) this ordered alloy is a stack of pure planes, and the search tried only three of each face's four endings, so which parent compound's layer meets the contact, and a surplus of up to a plane, may come from that limit or from only a slight preference"]}, "run_times": ["structure search with the learned potential PET-MAD, 2 runs (116 to 176 atoms): 620 to 739 s each on 16 vCPUs (AMD EPYC).", "r²SCAN relaxation in our DFT code (176 atoms): 313 s on 60 vCPUs (Intel Xeon).", "r²SCAN single point in our DFT code (176 atoms): 351 s on 60 vCPUs (AMD EPYC).", "r²SCAN relaxation in our DFT code (116 atoms): 88 s on 16 vCPUs (AMD EPYC).", "r²SCAN single point in our DFT code (116 atoms): 147 s on 16 vCPUs (AMD EPYC)."]}